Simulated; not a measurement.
{"formula": "Cs2CuPuBr6", "space_group": "C2/m", "property": "magnetic ground state among collinear orders", "method": {"name": "r²SCAN+rVV10", "program": "dft", "known_error": "On compounds of Ce, Yb and the actinides in our tests, it told rightly whether a magnet has a net moment or is an antiferromagnet in 29 of 41, and gave moments to 30 of 43 that have no magnetic order."}, "notes": ["The moments are spins alone, and a site's is that within a sphere whose radius is about 0.4 of its atom's shortest bond.", "r²SCAN binds monovalent Cu in halides too weakly against divalent Cu and the metal, by 0.3 to 0.5 eV for each Cu atom in our tests against measurement. So it makes the real CuCl, CuBr and CuI unstable, and halides with less Cu too stable.", "A partly filled 5f shell has several states in r²SCAN, and a calculation can end in one that is up to 0.1 eV per atom above the lowest, with another gap and another ranking of the magnetic orders. An order of the 5f electrons can distort a crystal far more here than it really does: in our tests it strained a cubic one by 3.5%.", "The moments on plutonium are the spins alone, without the orbital moment, which opposes the spin and is usually as large or larger. The real moments on plutonium, and their order, may be quite different, or they may vanish. With five 5f electrons plutonium's real moment is about 1 μB at most, and with six it is zero, so a larger spin here doesn't mean a larger real moment.", "r²SCAN puts the filled 5f levels of plutonium too high and the empty ones too low, so the real gap may be much wider than r²SCAN's, as it was by 1.5 to 2 eV in our tests of three dioxides.", "With spin–orbit coupling a gap in r²SCAN+rVV10 is usually too narrow, so it needn't be nearer the real one than the gap without."], "caution": "Some of these results are doubtful; see the notes after them.", "structure": {"cell": {"a": 13.046, "b": 7.859, "c": 6.665, "beta": 91.18}, "sites": [["Cs", "4i", 0.3487, 0, 0.2273], ["Cu", "2a", 0, 0, 0], ["Pu", "2c", 0, 0, 0.5], ["Br", "4i", 0.1527, 0, 0.8183], ["Br", "8j", 0.1025, 0.2587, 0.2825]], "relaxed_in": "r²SCAN+rVV10", "starting_structure": "a calculated one from the Alexandria database"}, "values": {"magnetic_order": "ferromagnetic", "kind_of_order_is_decided_in_this_method": false, "net_moment_μB_per_formula_unit": 5.0, "magnetisation_T": 0.17, "site_moments_μB": {"Pu": 4.79}, "with_spin_orbit": {"sizes_of_spin_moments_μB": {"Pu": 4.62}, "net_spin_moment_μB_per_formula_unit": 4.86}, "without_it_on_the_same_k_points": {"sizes_of_spin_moments_μB": {"Pu": 4.79}, "net_spin_moment_μB_per_formula_unit": 5.0}, "list_of_orders_from_another_structure_or_filling": [{"order": "spins opposed in all of the Pu–Pu pairs at 6.56 Å and 1/3 at 7.67 Å", "energy_meV_per_magnetic_atom": -15.0}, {"order": "spins opposed in all of the Pu–Pu pairs at 6.56 Å and 2/3 at 7.67 Å", "energy_meV_per_magnetic_atom": -0.4}, {"order": "spins opposed in half of the Pu–Pu pairs at 6.56 Å and 1/3 at 7.67 Å", "energy_meV_per_magnetic_atom": -0.2}, {"order": "parallel spins", "energy_meV_per_magnetic_atom": 0}]}, "ground_state": {"method": "r²SCAN+rVV10", "program": "dft", "energy_above_hull_meV_per_atom": 21}, "notes_on_the_results": {"notes": ["The values with spin–orbit coupling rest on a further run, with no atom moved and the spins started along c. All the others leave it out. A first run with the coupling lost most or all of the spin moments, or their order, so the values with it are from a repeat, which started from larger moments and ended lower in energy. A small change in an actinide's spin doesn't show that the coupling matters little.", "By their coarse meshes of k-points, the list's energies can be several meV off.", "The runs in the list of orders had another structure, spin state or filling of the orbitals than the ground state, so their energies don't measure the coupling of its spins.", "The crystal's relaxation began in space group P-3m1 with 10 atoms in the primitive cell, and didn't keep that symmetry.", "The magnetic order is undecided, since the lowest states are too close to rank with confidence. One of them has opposed spins and no net moment, and the values are for another.", "This is the lowest state found from seven collinear starts. The list's distances and energies, per Pu, are from rougher runs with fewer k-points, on the structure to which parallel spins first relaxed. With the two compared states relaxed and with the full k-points, the best other state lies 0.5 meV per Pu higher. The list leaves out further states, from +0.1 up.", "Parallel spins gain 56 meV per Pu by a distortion that changes the crystal's symmetry, to which an opposed order led, and the comparison allows for that. Much of that gain may come from another filling of the f orbitals, and not from the atoms' moves."]}}